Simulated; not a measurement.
{"property": "binding of a point defect to a dislocation", "host": "GaAs", "host_structure": "zinc-blende", "dislocation": "30° Shockley partial", "burgers_vector": "1/6⟨112⟩, 2.31 Å long", "line": "⟨110⟩", "glide_plane": "{111}", "core": "As core", "form": "glide set, with its core atoms paired along the line", "defect": "Au in place of Ga", "series": ["Substitutes for Ga, and its vacancy, at the 30° Shockley partial (As core) in GaAs, by defect", "Au in place of Ga at the dislocations of GaAs, by dislocation"], "definition": "The defect's energy in the perfect crystal less that at its best place found at the core, each over the same cell without it, so that a positive value means attraction. The defect is defined by the atoms added and removed, and may take any shape. The main value has the Fermi level at the middle of each method's own gap, and on each side the charge that HSE06 makes stable there, among those found. The cores' own bands keep their filling.", "cell": "A periodic cell of 576 atoms, 16.0 Å long along the line, has two straight dislocations of opposite sign, joined by a ribbon of intrinsic stacking fault. Each lies 19 Å from the nearest other, and the cell was strained to cancel its mean stress, except along the line. The two cores are chemically unlike, and can carry opposite charges, which shifts each one's electrostatic potential. One dislocation takes the defect.", "method": "Plane-wave PAW DFT in our DFT code, at 0 K, with no vibrations or spin–orbit coupling. Every run has a cutoff of 330 eV (the middle of its fade, and below the program's default for many elements), with our DFT code's larger frozen core for As, and Gaussian smearing of 0.01 eV. r²SCAN relaxed the structures, at its own lattice. The values in HSE06 and a dielectric-dependent r²SCAN hybrid (8.6% exact exchange, which is 1/ε∞ in r²SCAN) are single points on those. Each supercell's energy follows our DFT code's search for lower electronic states, magnetic ones included. The reference is a perfect supercell of 576 atoms with the same length along the line. Forces are under 0.02 eV/Å, at the k-point (¼, ¼, ¼). Charged cells have Kumagai and Oba's correction, with r²SCAN's static permittivity (a mean of 13.7), and the two cells are aligned by the potential at the atoms farthest from the cores. A charge counts only where our own test finds its carriers bound to the defect, and not spread through the cell or along a core. A carrier that only a hybrid's own relaxation would trap is missed.", "search": "At the core the learned potential PET-MAD made 67 relaxations, from unlike sites and from random leaps. At each charge of the main search another learned potential relaxed 47 starts. DFT relaxed 22 structures: the lowest of those and some sites picked for their strain or bonding, and at other charges its own lowest and some with a bond opened. The perfect crystal was searched likewise, with 9 in DFT.", "known_errors": "This kind of calculation missed its small check against measurements. In Si, r²SCAN binds neutral O 44% and neutral B 90% more strongly than measured, and neutral Au 53% more weakly, though measurements average over sites. A weaker check of sites, mostly against images of nitride alloys, passed with 9 of 10: in eight cases in GaN, AlN and diamond (four from one experiment) r²SCAN puts the solute on the observed side of the core, as its size alone would, and in GaN it picks the dislocation that gathers more Al, but not the one that gathers more Mg. Binding energies in other hosts, and the charge levels, are unchecked. In 15 repeats, a cell with 1.8 times the atoms changed r²SCAN's binding by 0.025 eV (3%) on average, and by up to 0.08 eV (20%) for a charged dopant in GaAs. In 5, a longer line changed it by 0.016 eV (1%) on average. In 29 random cases, two searches from different seeds, one twice as wide and neither with exchanges of atoms, gave main values within 0.05 eV in 25. For a vacancy and an interstitial in SiC they differed by 0.6 and 0.7 eV (19 and 66%). In 6 cases the energy at some charge differed by over 0.1 eV, so the other charges and the levels are less sure. On 67 bindings in 14 semiconductors, r²SCAN in VASP differed by 0.024 eV (2%) on average, and at most by 0.18 eV (43%), for Cu in InP. That leaves out five in which VASP ended in another spin state, and those in which it gave no value. In 58 tests of r²SCAN, PBEsol and RPBE on small cells, these settings gave forces within 0.5% of those at 600 eV with the default cores.", "doubts": ["A charged defect's binding here includes the electrostatic potential of a charged line, which depends on the distance to the other core, and in a real crystal on its screening."], "charge": {"at_the_core": -1, "in_the_perfect_crystal": -1}, "binding_energy_eV": {"r²SCAN": 1.07, "HSE06": 1.12, "dielectric-dependent r²SCAN hybrid": 1.12}, "agreement": "All find attraction. They span 0.05 eV, or 5% of their mean size.", "by_charge": {"+3": {"r²SCAN at the core": "not calculated", "r²SCAN in the perfect crystal": "leaves holes in a band"}, "+2": {"r²SCAN at the core": "leaves holes in a band", "r²SCAN in the perfect crystal": "4 As at 2.50 Å, 0.0 μB, and metastable, as freeing carriers to a band gains 0.08 eV"}, "+1": {"r²SCAN at the core": "not calculated", "r²SCAN in the perfect crystal": "4 As at 2.49–2.52 Å, 1.0 μB"}, "0": {"r²SCAN at the core": "4 As at 2.52–2.53 Å, 0.0 μB", "r²SCAN in the perfect crystal": "4 As at 2.49–2.51 Å, 0.0 μB", "binding_eV": {"r²SCAN": 1.24, "HSE06": 1.34}}, "−1": {"r²SCAN at the core": "4 As at 2.52–2.54 Å, 1.0 μB", "r²SCAN in the perfect crystal": "4 As at 2.49–2.51 Å, 1.0 μB", "binding_eV": {"r²SCAN": 1.07, "HSE06": 1.12}}, "−2": {"r²SCAN at the core": "4 As at 2.50–2.54 Å, 0.0 μB, but not stable while the clean core is neutral, so the core itself may hold these carriers", "r²SCAN in the perfect crystal": "4 As at 2.49 Å, 0.0 μB"}, "−3": {"r²SCAN at the core": "4 As at 2.51–2.54 Å, 1.0 μB, but not stable while the clean core is neutral, so the core itself may hold these carriers", "r²SCAN in the perfect crystal": "not calculated"}}, "charge_levels": {"about": "Transitions between the charges that count, in eV above the perfect crystal's valence edge, so with no shallow, hydrogen-like ones. HSE06 has only the charges that r²SCAN makes stable in or near its gap, at the core or in the crystal. The core's are given only within the window in which the clean core stays neutral, as judged by the clean array's bands and by opening a bond to trap two carriers.", "r²SCAN": {"crystal's_gap": 0.96, "in_the_perfect_crystal": {"+1/0": 0.02, "0/−1": 0.27, "−1/−2": 0.57}, "window": [0.1, 0.65], "at_the_core": {"0/−1": 0.44}, "binding_eV_with_the_Fermi_level_at_the_window's_ends": [1.24, 0.99]}, "HSE06": {"crystal's_gap": 1.36, "in_the_perfect_crystal": {"+1/0": 0.02, "0/−1": 0.36, "−1/−2": 0.7}, "window": [0.12, 0.93], "at_the_core": {"0/−1": 0.58}, "binding_eV_with_the_Fermi_level_at_the_window's_ends": [1.34, 0.89]}}, "by_place": {"about": "r²SCAN's binding at each unlike place that it relaxed, with the charge 0 there and in the perfect crystal.", "columns": ["x from the core's middle (Å)", "y", "the clean site's volume (% over the crystal's)", "nearest atoms", "binding (eV)"], "rows": [[-2.2, 0.0, 8.0, "4 As at 2.52–2.53 Å", 1.24], [1.8, 0.0, 8.4, "4 As at 2.51–2.54 Å", 1.19], [0.4, 3.2, 3.9, "4 As at 2.51–2.56 Å", 0.54], [2.1, 0.1, -0.6, "4 As at 2.46–2.56 Å", 0.39], [1.0, -6.7, -2.8, "4 As at 2.47–2.50 Å", 0.07], [-8.3, -9.8, 0.0, "4 As at 2.50–2.51 Å", 0.05, "between the dislocations"]]}, "structures_in_r²SCAN": {"about": "Of the main states. Atoms are given in Å from the guest, with z along the line, and at the core y normal to {111}. The crystal's nearest neighbours are 2.45 Å apart. A Löwdin charge depends on its basis, and suits only a comparison of the two places.", "clean_core": {"period_ang": 8.02, "in_8.02_ang_of_line": {"rings_of_3_4_5_or_7_atoms": {"5": 3}, "atoms_without_their_four_usual_neighbours": {"As bonded to 1 As and 3 Ga": 2}}, "shortest_and_longest_bonds_ang": {"Ga–As": [2.4, 2.56], "As–As": [2.53, 2.53]}, "least_and_greatest_bond_angle_deg": [91, 124]}, "at_the_core": {"ang_from_the_core's_middle": 2.3, "side": "level with its middle", "clean_site's_Voronoi_volume_percent_over_the_crystal's": 8.0, "clean_site's_neighbours": {"As": 4}, "electron's_potential_energy_at_the_clean_site_over_the_far_atoms'_eV": -0.3, "nearest_atoms": "4 As at 2.52–2.54 Å", "ang_off_its_site": 0.02, "host_atoms_that_moved_over_0.3_bonds": 0, "Lowdin_charge_e": 0.65, "moment_added_to_the_cell_muB": 1.0, "guest's_Hirshfeld_moment_muB": 0.21, "charge_correction_eV": 0.06, "atoms": ["Au 0.00 0.00 0.00", "As -1.19 -0.80 2.08", "As 0.35 2.42 0.64", "As -1.35 -0.96 -1.91", "As 2.05 -0.97 -1.13", "Ga -0.87 3.21 -1.37", "Ga -0.16 -0.03 -3.81", "Ga 2.02 -3.34 -0.40", "Ga -3.55 -0.01 -1.75", "Ga -1.37 -3.25 1.96", "Ga -3.47 0.00 2.25", "As -0.28 -4.14 -0.09", "As 0.25 2.40 -3.42", "Ga -0.22 0.02 4.18", "Ga -1.44 -3.38 -2.08", "Ga -0.89 3.29 2.55", "Ga 2.66 3.22 0.89", "As 2.03 -1.05 -3.63", "Ga 4.23 -0.02 -0.72", "As -3.25 2.44 -1.51"]}, "in_the_perfect_crystal": {"nearest_atoms": "4 As at 2.49–2.51 Å", "ang_off_its_site": 0.02, "host_atoms_that_moved_over_0.3_bonds": 0, "Lowdin_charge_e": 0.67, "moment_added_to_the_cell_muB": 1.0, "guest's_Hirshfeld_moment_muB": 0.2, "charge_correction_eV": 0.06, "atoms": ["Au 0.00 0.00 0.00", "As 0.09 2.49 -0.02", "As -2.32 -0.92 -0.02", "As 1.16 -0.82 2.06", "As 1.14 -0.81 -2.08", "Ga -1.09 3.25 1.97", "Ga -3.43 -0.05 1.96", "Ga -1.10 3.26 -1.99", "Ga -3.44 -0.05 -1.99", "Ga 3.44 -0.01 -2.02", "Ga 1.16 -3.24 -2.02", "Ga 3.45 -0.02 2.02", "Ga 1.16 -3.25 2.02", "Ga 0.04 -0.03 4.04", "Ga 0.03 -0.02 -4.06", "Ga 2.35 3.32 -0.01", "Ga -2.35 -3.32 -0.01"]}}, "run_times": ["r²SCAN relaxation of the host alone in the dipole's cell, with a search for lower electronic states, in our DFT code (576 atoms): 48 s on one H200.", "a search of a defect's sites and shapes, with the learned potential PET-MAD, 2 runs (576 atoms): 164 to 209 s each on 16 vCPUs (AMD EPYC, Intel Xeon).", "r²SCAN relaxation of the defect in the dipole's cell, with a search for lower electronic states, in our DFT code, 22 runs (576 atoms): 64 to 226 s each on one H100.", "relaxations with a learned potential, and not DFT, 11 runs (576 atoms): 4 to 10 s each on one shared H100.", "HSE06 single point of the defect in the dipole's cell, with a search for lower electronic states, in our DFT code, 4 runs (576 atoms): 114 to 122 s each on one H100.", "HSE06 single point of the host alone in the dipole's cell, with a search for lower electronic states, in our DFT code (576 atoms): 93 s on one H100.", "r²SCAN relaxation of carriers that the clean core traps, in the dipole's cell, with a search for lower electronic states, in our DFT code (576 atoms): 52 s on one H200.", "r²SCAN relaxation of carriers that the clean core traps, in the dipole's cell, with a search for lower electronic states, in our DFT code (576 atoms): 54 s on one H100.", "HSE06 single point of carriers that the clean core traps, in the dipole's cell, with a search for lower electronic states, in our DFT code (576 atoms): 89 s on one H200.", "dielectric-dependent r²SCAN hybrid single point of the defect in the dipole's cell, with a search for lower electronic states, in our DFT code (576 atoms): 147 s on one H100.", "dielectric-dependent r²SCAN hybrid single point of the host alone in the dipole's cell, with a search for lower electronic states, in our DFT code (576 atoms): 113 s on one H200.", "r²SCAN relaxation of the host alone in the perfect supercell, with a search for lower electronic states, in our DFT code (576 atoms): 41 s on one H100.", "r²SCAN relaxation of the defect in the perfect supercell, with a search for lower electronic states, in our DFT code, 9 runs (576 atoms): 65 to 226 s each on one H100.", "HSE06 single point of the defect in the perfect supercell, with a search for lower electronic states, in our DFT code, 5 runs (576 atoms): 120 to 386 s each on one H100.", "HSE06 single point of the host alone in the perfect supercell, with a search for lower electronic states, in our DFT code (576 atoms): 87 s on one H200.", "dielectric-dependent r²SCAN hybrid single point of the defect in the perfect supercell, with a search for lower electronic states, in our DFT code (576 atoms): 200 s on one H100.", "dielectric-dependent r²SCAN hybrid single point of the host alone in the perfect supercell, with a search for lower electronic states, in our DFT code (576 atoms): 114 s on one H200."]}